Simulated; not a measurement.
{"formula": "MnFeIrGa", "space_group": "F-43m", "property": "Bader charges", "method": {"name": "r²SCAN, with Bader's analysis of the density", "program": "our DFT code", "known_error": "In our tests on over 100 crystals, our DFT code's and VASP's mean charges of an element differed by 0.01 e in the median, and by about 0.3 e at most, in perchlorates, where our DFT code's match a calculation with all the electrons."}, "notes": ["A Bader charge is not an oxidation state: in a salt it's usually smaller, and in an alloy it also counts how the atoms share the space.", "Our own script averages the atoms' charges, and gives any maximum of the density on a bond between two like atoms of a non-metal or metalloid to those atoms.", "Electrons between the atoms, as in an electride, count as an atom's unless the density has a maximum there.", "The values leave out spin–orbit coupling.", "The remaining notes are on the crystal's structure and ground state.", "r²SCAN puts the magnetic metals Cr, Fe and Co too low in energy beside many of their compounds, so one that has been made can seem unstable, most of all where that element is among its competing phases.", "r²SCAN can give a metal moments that are too large, or that the real one lacks, and can choose the wrong order."], "caution": "The crystal's structure or ground state is in some doubt; see the notes after the results.", "values": {"mean_charges_e": {"Mn": 0.73, "Fe": 0.2, "Ir": -1.37, "Ga": 0.44}, "mean_basin_volumes_Å3": {"Mn": 10.2, "Fe": 11.7, "Ir": 19.8, "Ga": 11.4}}, "structure": {"cell": {"a": 5.966}, "sites": [["Mn", "4a", 0, 0, 0], ["Fe", "4c", 0.25, 0.25, 0.25], ["Ir", "4d", 0.75, 0.75, 0.75], ["Ga", "4b", 0.5, 0.5, 0.5]], "relaxed_in": "r²SCAN", "starting_structure": "a calculated one from the Open Quantum Materials Database"}, "ground_state": {"method": "r²SCAN", "program": "our DFT code", "energy_above_hull_meV_per_atom": 69, "magnetic_order": "antiferromagnetic"}, "notes_on_the_results": {"notes": ["The remaining notes are on the crystal's structure and ground state.", "In its magnetic order, a distortion strains the crystal by up to 1.3% and shifts atoms by up to 0.04 Å, which is averaged out in the structure that is given."]}, "run_times": {"this_property": ["Our DFT code, r²SCAN single point with Bader charges (8 atoms, 864 k-points, spin-polarised): 67 s on 4 vCPUs (Intel Xeon)."]}}